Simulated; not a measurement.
{"formula": "LaCuZn3", "space_group": "P6_3/mmc", "property": "plasma frequency and Fermi velocity", "method": {"name": "r²SCAN", "program": "The DFT code and BoltzTraP2 26.3.1", "known_error": "In our tests on 28 metals, its plasma frequencies missed the measured ones by 13% in the median and were mostly too high, most of all in the magnets Fe and FeSn, at 1.7 and 2.6 times the measured."}, "notes": ["BoltzTraP2 interpolated the bands from 1530 irreducible k-points. The sums over the Fermi surface are at 300 K, without spin–orbit coupling. The plasma frequency is Drude's, unscreened. All electrons are taken to have one mean free path λ, which isn't calculated. Correlations that make electrons heavier are left out."], "structure": {"cell": {"a": 6.348, "c": 5.34}, "sites": [["La", "2c", "1/3", "2/3", 0.25], ["Cu", "2a", 0, 0, 0], ["Zn", "6h", 0.8113, 0.6226, 0.25]], "relaxed_in": "r²SCAN", "starting_structure": "a calculated one from the Alexandria database"}, "values": {"plasma_frequency_eV": 4.0, "rms_fermi_velocity_1e5_m_per_s": 4.86, "resistivity_times_mean_free_path_1e-16_ohm_m2": 15.9, "lowest_plasma_frequency_eV": 3.66, "highest_plasma_frequency_eV": 4.61, "resistivity_times_mean_free_path_along_best_axis_1e-16_ohm_m2": 11.6, "resistivity_times_mean_free_path_along_worst_axis_1e-16_ohm_m2": 19.6}, "ground_state": {"method": "r²SCAN", "program": "dft", "energy_above_hull_meV_per_atom": 85, "magnetic_order": "none"}, "notes_on_the_results": {"notes": ["The plasma frequency is 3.66 eV in the ab plane and 4.61 along c, with a root mean square of 4.00. On their own k-mesh, these sums have 0.48 states per eV and atom at the Fermi level.", "The resistivity times λ is 19.6 × 10⁻¹⁶ Ω m² in the ab plane and 11.6 along c, with a harmonic mean of 15.9.", "The remaining notes are on the crystal's structure and ground state.", "Another structure of this formula, one from Alexandria in space group Cmcm, lies 45 meV per atom below the crystal."]}, "run_times": {"this_property": ["r²SCAN single point with band energies (10 atoms, 288 k-points, bands at 50 k-points): 39 s on 4 vCPUs (Intel Xeon).", "r²SCAN single point with band energies, 8 runs (10 atoms, 288 k-points): from 12 s (bands at 243 k-points) to 31 s (bands at 320 k-points) on 16 vCPUs, summing to 3.1 min.", "BoltzTraP2, band interpolation and Boltzmann transport, 5 runs (10 atoms): from 5 s (5 bands, 50 irreducible k-points) to 28 s (6 bands, 1,530 irreducible k-points) on 4 vCPUs (AMD EPYC), summing to 55 s.", "Together these used 56 vCPU-minutes."]}}